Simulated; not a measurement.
{"formula": "SrY4Zn5", "space_group": "P4/mmm", "property": "relaxed structure and formation energy", "method": {"name": "r²SCAN", "program": "dft", "known_error": "On alloys and other crystals with few anions or none in our tests, it missed measured formation enthalpies by 0.05 eV per atom and volumes by 1.5% on average. Its competing phases and elements may have used any of our builds. Put on one zero, their energies agreed within 0.13 meV per atom in nine of ten, but about one magnetic run in fifty ended in another state."}, "notes": ["A learned potential took the relaxation's first steps, and DFT finished it. No distortion of lower symmetry was looked for, except any that an order of spins or orbitals brings, so the crystal may be unstable against one.", "The hull is built from a list of measured and predicted phases of these elements, in the same method. Most of those were relaxed by a learned potential and then loosely by DFT, which in a few left the potential's cell as it was.", "In our tests the cohesive energies of 22 transition metals missed by 0.4 eV per atom on average, and a compound carries its elements' errors in proportion.", "The states at the Fermi level are averaged over about 0.1 eV.", "A label such as Y1 counts that element's sites, in the structure's order.", "The formation energy is relative to fcc Sr (ferromagnetic in r²SCAN, unlike the real metal; the moments lower that metal by about 8 meV per Sr atom), hcp Y (ferromagnetic in r²SCAN, unlike the real metal; the moments lower that metal by about 40 meV per Y atom) and hcp Zn.", "Our list of phases has no other structure of this formula, so none was compared."], "structure": {"cell": {"a": 3.617, "c": 18.152}, "sites": [["Sr", "1a", 0, 0, 0], ["Y", "2g", 0, 0, 0.2092], ["Y", "2g", 0, 0, 0.403], ["Zn", "1d", 0.5, 0.5, 0.5], ["Zn", "2h", 0.5, 0.5, 0.1206], ["Zn", "2h", 0.5, 0.5, 0.3051]], "relaxed_in": "r²SCAN", "before_relaxation": {"source": "a calculated one from the Alexandria database", "space_group": "P4/mmm", "cell": {"a": 3.636, "c": 18.222}, "sites": [["Sr", "1a", 0, 0, 0], ["Y", "2g", 0, 0, 0.21], ["Y", "2g", 0, 0, 0.4036], ["Zn", "1d", 0.5, 0.5, 0.5], ["Zn", "2h", 0.5, 0.5, 0.1203], ["Zn", "2h", 0.5, 0.5, 0.3062]]}}, "values": {"formation_energy_eV_per_atom": -0.337, "energy_above_hull_meV_per_atom": 30, "cohesive_energy_eV_per_atom": 2.9, "band_gap_eV": 0.0, "states_at_fermi_level_per_eV_per_atom": 0.83, "unenhanced_sommerfeld_coefficient_mJ_per_K2_per_mol_of_atoms": 1.95, "density_g_per_cm3": 5.39, "volume_Å3_per_atom": 23.74, "magnetic_order": "none", "dimensions_of_bonding": 3, "is_polar": false, "nearest_neighbours_Å": {"Y–Zn": 3.02, "Sr–Zn": 3.37}, "neighbours": {"Sr": "8 Zn at 3.37 Å, 4 Sr at 3.62 Å and 2 Y at 3.80 Å", "Y1": "8 Zn (4 at 3.02 and 4 at 3.09 Å), 5 Y (1 at 3.52 and 4 at 3.62 Å) and 1 Sr at 3.80 Å", "Y2": "8 Zn at 3.11 Å and 6 Y (2 at 3.52 and 4 at 3.62 Å)", "Zn1": "8 Y at 3.11 Å", "Zn2": "4 Y at 3.02 Å, 1 Zn at 3.35 Å and 4 Sr at 3.37 Å", "Zn3": "8 Y (4 at 3.09 and 4 at 3.11 Å)"}, "lowest_mixture_of_other_formulas": [{"formula": "YZn", "space_group": "Pm-3m", "share_of_atoms": 0.6, "formation_energy_eV_per_atom": -0.385, "structure_is_from": "the Materials Project"}, {"formula": "YZn2", "space_group": "Imma", "share_of_atoms": 0.3, "formation_energy_eV_per_atom": -0.453, "structure_is_by_analogy": true}, {"formula": "Sr", "share_of_atoms": 0.1}], "energy_above_that_mixture_meV_per_atom": 30}, "notes_on_the_results": {"notes": ["No lower state came from starting with parallel or opposed spins."]}, "run_times": {"relaxation_and_ground_state": ["The learned potential PET-MAD, first guess at the structure, which DFT may not use (10 atoms): 18 s on 4 vCPUs (AMD EPYC).", "r²SCAN single point, 13 runs (10 atoms): from 6 s (128 k-points, light settings) to 29 s (128 k-points, spin-polarised, light settings) on 4 vCPUs (AMD EPYC), summing to 3.5 min.", "r²SCAN single point, 4 runs (20 atoms, 81 k-points, spin-polarised, light settings): 7 to 9 s each on 16 vCPUs (AMD EPYC), summing to 32 s.", "r²SCAN relaxation (10 atoms, 162 k-points, 4 steps): 12 s on 16 vCPUs (AMD EPYC).", "r²SCAN single point with band energies (10 atoms, 256 k-points, bands at 124 k-points): 8 s on 16 vCPUs (AMD EPYC).", "Together these used 29 vCPU-minutes."]}}